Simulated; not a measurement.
{"material": "amorphous SiO₂/largely crystalline HfO₂ with an oxide layer of 50% Ce and 50% Cs, at 3.6×10¹⁴ cations/cm²", "family": "thinner and thicker dipole layers between amorphous silica and largely crystalline hafnia", "design": {"dopant": "Ce", "codopant": "Cs", "share": 50, "cations": 4}, "added_cations_1e14_per_cm2": {"Ce": 1.81, "Cs": 1.81}, "method": "Learned potentials made this structure. NEP89 quenched the two films, and PET-MAD relaxed them, and then, with every mass set to 25 u, melted the middle of the stack at 5000 K, held it at 3200 K for 4.5 ps, cooled it to 1400 K in 9 ps and then to 100 K, and relaxed it. r²SCAN at 500 eV (PAW, Γ point, dipole correction) then relaxed it for up to 12 steps, towards 0.12 eV/Å. Atoms tagged 0 stayed where the potentials put them, and those tagged 2 moved as one body. The undoped stacks' and crystalline oxides' values were calculated beforehand in the DFT code, with the same PAW files. A threshold shift is the vacuum step of a blank, which is the same stack with a layer of HfO₂, less this stack's. The blank's layer has as many cations as this one. What HSE06 adds to the blank is taken from a blank with eight. No cell was tested for whether bonds still join the silica to the hafnia.", "check_against_measurements": "At this dose the method failed its check. With La, Al and Y, mean shifts from the blank were 0.165 V off, where predicting no shift gives 0.166, though the three came out in the measured order. From the stack with no layer, which wasn't the check's zero, they were 0.05 V off. The measured values were interpolated or scaled from other doses, and the other elements and quantities are unchecked at this one. No measured shift was compared for Ce. No measured shift was compared for Cs.", "limits": "There is no silicon channel, gate metal or fixed charge, and the layer was put at the interface by hand. The potentials have no explicit long-range electrostatics. PET-MAD's energies favour large dipoles more than r²SCAN's do, so it probably exaggerates differences between layers. The slab's free faces can set its gap. The melt's height is fixed by an assumed volume for each oxide, which the added thickness mostly repeats.", "note": "This is one small glass. Its step scatters from glass to glass by 0.6 to 1.2 V, depending on the layer, so only the mean of many is a prediction. A state's shares are as the DFT code divides it among the atoms, and another division would give other shares.", "zero_of_the_shifts": "The blank only adds HfO₂ to HfO₂, which should shift nothing, yet its vacuum step lies 0.21 ± 0.05 V from that of the stack with no layer, for an unknown cause. So the zero of these shifts is unsure by about that much, and those from the blank were mostly more negative than the measured ones.", "threshold_shift_of_all_cells_V": {"mean": -0.886, "standard_error": 0.075, "cells": 119, "mean_from_the_stack_with_no_layer": -0.658}, "r2SCAN": {"vacuum_step_hafnia_less_silica_eV": 0.387, "slab_gap_eV": 0.383, "highest_filled_state_shares": {"O": 0.95, "Si": 0.0, "Hf": 0.05, "Cs": 0.0, "Ce": 0.0}, "lowest_empty_state_shares": {"O": 0.05, "Si": 0.0, "Hf": 0.0, "Cs": 0.0, "Ce": 0.95}, "threshold_shift_V": -2.174, "largest_force_left_eV_per_angstrom": 0.078, "dopants": {"Ce": {"effective_coordination_number": 4.83, "oxygen_bond_angstrom": 2.189, "share_of_its_oxygens_on_Si": 0.4, "share_of_its_oxygens_on_Hf": 0.8}, "Cs": {"effective_coordination_number": 5.36, "oxygen_bond_angstrom": 3.143, "share_of_its_oxygens_on_Si": 0.92, "share_of_its_oxygens_on_Hf": 0.33}}, "Si_O_Si_bridges": 42, "oxygens_on_one_Si": 12, "O_O_bonds": 0}, "structure_from_the_learned_potentials": {"cell_angstrom": [10.5, 10.5, 28.0], "elements": "O O O O O Si Si O Si Si Si Si O O O O O O Si O O O Si O Si Si O Si Si O O O O O O Si O O O O Si O O O O Si Si Si O O O Si Si Si O O O O O O O Si O O O Si O O Si Si O O Hf O O O Hf Hf O O O O Hf O O Hf O O Hf O Hf O O O Hf O O O O O Hf Hf O O O O O O O Hf O O O O O O O Hf Hf Hf Hf O O O O O Hf O O Hf Hf O O Hf Hf O O Hf Hf O Hf Hf O O Cs O Cs O O Ce O Ce O", "tags": "000111011101001011000011101100111010001100010100101011000010011110001111122112112121112111222211122221122222211211121122211122222212112112111221111111111", "positions_angstrom": [[0.65, 7.372, 8.628], [7.923, 1.244, 8.857], [8.606, 9.774, 5.844], [7.109, 3.877, 18.685], [3.408, 9.472, 9.891], [7.29, 7.207, 9.976], [7.054, 9.508, 6.286], [8.314, 8.224, 13.116], [8.102, 2.852, 9.245], [6.979, 7.932, 13.852], [3.577, 5.791, 7.219], [4.325, 8.906, 14.016], [9.646, 9.429, 8.151], [1.666, 3.479, 5.292], [8.719, 8.042, 10.088], [0.365, 2.667, 7.39], [1.564, 2.846, 10.53], [5.7, 7.831, 10.327], [6.63, 6.561, 7.022], [2.725, 1.775, 6.913], [2.504, 6.864, 6.619], [7.392, 6.573, 8.466], [2.551, 2.118, 11.615], [2.123, 0.557, 11.45], [0.796, 3.302, 13.78], [6.426, 0.661, 8.594], [5.766, 0.577, 10.074], [0.296, 3.813, 10.864], [10.016, 9.482, 6.583], [9.395, 3.806, 5.519], [9.432, 3.316, 10.065], [7.392, 5.924, 10.93], [6.332, 1.823, 12.522], [0.58, 0.2, 6.4], [10.494, 2.188, 14.659], [1.262, 1.297, 7.403], [8.175, 3.65, 7.832], [7.003, 2.709, 5.592], [6.689, 3.041, 10.235], [3.641, 4.822, 11.132], [0.353, 3.848, 6.243], [1.536, 0.612, 8.832], [5.041, 6.431, 7.31], [4.144, 2.268, 11.213], [3.737, 4.37, 6.473], [4.13, 8.305, 10.811], [5.783, 1.675, 5.902], [3.136, 2.977, 5.908], [10.391, 3.697, 12.426], [4.432, 2.27, 5.175], [9.004, 8.943, 17.112], [7.929, 3.869, 6.245], [2.587, 5.639, 10.226], [1.944, 10.185, 10.102], [6.676, 9.743, 7.859], [6.801, 7.912, 6.117], [5.627, 1.62, 7.536], [6.175, 0.134, 5.46], [3.63, 5.108, 15.217], [0.434, 5.36, 6.86], [0.163, 8.031, 6.166], [10.124, 8.453, 9.344], [0.632, 9.219, 10.383], [5.965, 6.676, 13.267], [4.037, 8.651, 12.384], [0.928, 6.899, 7.073], [2.892, 5.455, 8.65], [7.207, 5.324, 6.135], [5.706, 1.884, 11.04], [5.944, 2.463, 14.053], [0.99, 5.284, 10.547], [2.99, 7.159, 10.609], [6.882, 2.532, 17.09], [1.744, 0.1, 20.812], [10.488, 8.205, 22.822], [7.111, 6.522, 19.066], [3.5, 0.95, 15.963], [3.491, 1.517, 21.296], [3.412, 0.933, 19.176], [0.016, 1.322, 19.003], [6.992, 0.147, 22.767], [5.88, 4.093, 13.724], [10.489, 6.765, 21.299], [5.389, 6.74, 17.096], [1.063, 4.592, 14.652], [5.266, 5.268, 18.578], [5.24, 7.88, 21.009], [3.334, 10.068, 14.513], [0.235, 2.022, 16.661], [9.037, 6.396, 17.132], [5.24, 9.353, 22.397], [8.751, 5.351, 20.813], [3.49, 0.148, 22.769], [8.737, 7.877, 21.011], [5.421, 5.741, 15.192], [6.137, 4.36, 16.499], [2.151, 2.632, 13.079], [6.986, 8.206, 22.825], [5.24, 2.631, 21.005], [6.992, 5.396, 22.768], [5.24, 4.103, 22.396], [2.188, 4.604, 16.463], [4.168, 9.627, 17.216], [10.493, 5.396, 22.772], [3.49, 5.398, 22.77], [3.491, 8.207, 22.823], [8.751, 0.1, 20.813], [1.743, 5.35, 20.813], [10.492, 0.145, 22.77], [0.136, 7.738, 17.767], [0.245, 3.871, 17.4], [8.741, 2.628, 21.01], [1.458, 0.381, 16.806], [10.344, 9.301, 19.109], [6.854, 9.309, 18.4], [1.74, 7.878, 21.012], [1.677, 6.669, 16.719], [1.592, 10.457, 18.788], [3.489, 6.768, 21.298], [6.988, 6.767, 21.299], [1.741, 9.353, 22.398], [3.623, 4.458, 17.908], [8.739, 1.477, 17.112], [5.191, 1.482, 17.141], [5.245, 0.104, 20.812], [10.492, 2.956, 22.82], [8.741, 9.352, 22.398], [6.989, 2.957, 22.822], [1.743, 2.628, 21.009], [1.743, 4.102, 22.398], [8.722, 10.467, 18.589], [3.493, 2.956, 22.822], [2.283, 2.572, 16.186], [3.472, 7.67, 17.246], [6.99, 1.518, 21.297], [10.445, 6.489, 19.235], [7.092, 7.264, 15.354], [8.744, 4.102, 22.397], [5.254, 0.112, 18.673], [6.978, 1.253, 19.087], [7.395, 7.628, 17.345], [10.492, 1.515, 21.296], [5.242, 5.353, 20.811], [4.545, 1.914, 14.546], [9.016, 0.433, 12.802], [4.091, 7.655, 15.044], [0.607, 7.227, 13.532], [5.942, 9.221, 13.993], [3.878, 6.837, 19.074], [9.032, 4.863, 18.645], [1.987, 8.598, 18.229], [5.666, 5.086, 11.791], [7.134, 2.18, 15.075]]}, "structure_after_r2SCAN": {"cell_angstrom": [10.5, 10.5, 28.0], "elements": "O O O O O Si Si O Si Si Si Si O O O O O O Si O O O Si O Si Si O Si Si O O O O O O Si O O O O Si O O O O Si Si Si O O O Si Si Si O O O O O O O Si O O O Si O O Si Si O O Hf O O O Hf Hf O O O O Hf O O Hf O O Hf O Hf O O O Hf O O O O O Hf Hf O O O O O O O Hf O O O O O O O Hf Hf Hf Hf O O O O O Hf O O Hf Hf O O Hf Hf O O Hf Hf O Hf Hf O O Cs O Cs O O Ce O Ce O", "tags": "000111011101001011000011101100111010001100010100101011000010011110001111122112112121112111222211122221122222211211121122211122222212112112111221111111111", "positions_angstrom": [[0.65, 7.372, 8.628], [7.923, 1.244, 8.857], [8.606, 9.774, 5.844], [7.504, 3.813, 18.539], [3.434, 9.424, 9.829], [7.319, 7.2, 9.969], [7.054, 9.508, 6.286], [8.501, 8.137, 12.796], [8.141, 2.845, 9.246], [7.231, 7.884, 13.65], [3.577, 5.791, 7.219], [4.594, 8.873, 13.927], [9.646, 9.429, 8.151], [1.666, 3.479, 5.292], [8.736, 8.03, 10.052], [0.365, 2.667, 7.39], [1.64, 2.825, 10.495], [5.748, 7.825, 10.274], [6.63, 6.561, 7.022], [2.725, 1.775, 6.913], [2.504, 6.864, 6.619], [7.392, 6.573, 8.466], [2.658, 2.104, 11.565], [2.236, 0.541, 11.406], [0.997, 3.296, 13.758], [6.426, 0.661, 8.594], [5.77, 0.536, 10.057], [0.364, 3.776, 10.863], [10.016, 9.482, 6.583], [9.395, 3.806, 5.519], [9.486, 3.289, 10.062], [7.402, 5.865, 10.856], [6.508, 1.687, 12.436], [0.58, 0.2, 6.4], [10.76, 2.198, 14.684], [1.262, 1.297, 7.403], [8.175, 3.65, 7.832], [7.003, 2.709, 5.592], [6.723, 3.029, 10.208], [3.678, 4.791, 11.107], [0.353, 3.848, 6.243], [1.536, 0.612, 8.832], [5.041, 6.431, 7.31], [4.254, 2.284, 11.198], [3.737, 4.37, 6.473], [4.186, 8.283, 10.766], [5.783, 1.675, 5.902], [3.136, 2.977, 5.908], [10.518, 3.649, 12.435], [4.432, 2.27, 5.175], [9.442, 8.924, 16.914], [7.929, 3.869, 6.245], [2.616, 5.623, 10.23], [1.988, 10.164, 10.074], [6.676, 9.743, 7.859], [6.801, 7.912, 6.117], [5.627, 1.62, 7.536], [6.175, 0.134, 5.46], [4.042, 5.026, 15.017], [0.434, 5.36, 6.86], [0.163, 8.031, 6.166], [10.138, 8.459, 9.347], [0.668, 9.218, 10.371], [6.195, 6.612, 13.149], [4.165, 8.609, 12.333], [0.928, 6.899, 7.073], [2.892, 5.455, 8.65], [7.207, 5.324, 6.135], [5.791, 1.84, 11.018], [6.249, 2.387, 13.954], [1.029, 5.26, 10.544], [3.04, 7.135, 10.609], [7.32, 2.455, 16.952], [2.215, 0.038, 20.646], [10.96, 8.143, 22.656], [7.574, 6.465, 18.879], [3.885, 0.919, 15.912], [3.962, 1.455, 21.129], [3.868, 0.871, 18.988], [0.489, 1.265, 18.817], [7.464, 0.085, 22.6], [6.246, 4.008, 13.57], [10.96, 6.703, 21.132], [5.838, 6.679, 16.945], [1.375, 4.604, 14.56], [5.723, 5.219, 18.458], [5.711, 7.818, 20.842], [3.673, 10.073, 14.445], [0.68, 1.989, 16.662], [9.47, 6.373, 16.938], [5.712, 9.291, 22.23], [9.223, 5.29, 20.646], [3.962, 0.086, 22.602], [9.209, 7.816, 20.844], [5.824, 5.667, 15.097], [6.655, 4.301, 16.303], [2.319, 2.613, 13.031], [7.458, 8.144, 22.658], [5.711, 2.569, 20.838], [7.463, 5.334, 22.601], [5.712, 4.041, 22.229], [2.608, 4.575, 16.322], [4.622, 9.558, 17.087], [10.965, 5.335, 22.606], [3.962, 5.336, 22.604], [3.963, 8.146, 22.656], [9.223, 0.038, 20.646], [2.214, 5.288, 20.646], [10.964, 0.084, 22.604], [0.578, 7.69, 17.601], [0.683, 3.87, 17.314], [9.212, 2.567, 20.844], [1.904, 0.319, 16.673], [10.784, 9.244, 18.938], [7.315, 9.242, 18.238], [2.211, 7.816, 20.845], [2.119, 6.616, 16.574], [2.058, 10.369, 18.646], [3.96, 6.706, 21.131], [7.459, 6.705, 21.132], [2.212, 9.291, 22.231], [4.104, 4.442, 17.702], [9.163, 1.456, 16.991], [5.629, 1.427, 17.011], [5.717, 0.042, 20.645], [10.964, 2.894, 22.653], [9.212, 9.29, 22.231], [7.46, 2.895, 22.655], [2.215, 2.566, 20.842], [2.214, 4.04, 22.231], [9.159, 10.399, 18.429], [3.964, 2.894, 22.655], [2.664, 2.55, 16.103], [3.913, 7.618, 17.114], [7.461, 1.457, 21.13], [10.887, 6.435, 19.055], [7.47, 7.275, 15.15], [9.215, 4.04, 22.23], [5.715, 0.045, 18.529], [7.432, 1.187, 18.922], [7.833, 7.588, 17.155], [10.963, 1.453, 21.129], [5.713, 5.291, 20.644], [4.828, 1.948, 14.475], [9.234, 0.389, 12.986], [4.423, 7.626, 14.954], [0.75, 7.192, 13.496], [6.208, 9.175, 13.788], [4.346, 6.783, 18.93], [9.44, 4.839, 18.484], [2.428, 8.52, 18.089], [5.716, 5.034, 11.762], [7.471, 2.052, 14.915]]}, "run_times": ["melt and quench of 2 cells with the learned potential PET-MAD, 64 runs (153 atoms): 3,071 to 5,132 s each on 4 vCPUs (AMD EPYC, Intel Xeon).", "r²SCAN relaxation, 125 runs (153 atoms): 310 to 4,930 s each on 16 vCPUs (AMD EPYC, Intel Xeon).", "HSE06 single point, 4 runs (153 atoms): 398 to 984 s each on 16 vCPUs (AMD EPYC, Intel Xeon).", "r²SCAN relaxation, with no result as it passed its time limit: 21,604 s on 16 vCPUs (AMD EPYC)."]}